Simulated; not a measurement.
{"formula": "Na2In", "space_group": "C222_1", "property": "surface energy and work function", "of": {"face": "(0 0 1)", "terminations": ["Na, with Na at 0.49 Å, Na at 0.96 Å and In at 1.43 Å beneath it as cut", "Na, with Na at 0.47 Å and In at 0.93 Å beneath it as cut"]}, "method": {"name": "r²SCAN on a slab", "program": "dft", "known_error": "In our r²SCAN tests, work functions were 0.2 eV too low on average and up to 0.7 (37 faces of 16 crystals), and five elements' mean surface energies within 21% of measurement; compounds' are untested."}, "notes": ["The surface stress is rough: in our test on one face of a metal, it went from 0.8 to 1.9 N/m with the mesh and the thickness.", "The slab's two sides differ, so its energy and stress are their means, and any pair of numbers is in the order of the terminations.", "The slab is bare and stoichiometric. A learned potential (PET-OMat) chose its cut and starting positions, from which r²SCAN relaxed it, with its middle held. A reconstruction may have been missed, and no other thickness was tried."], "caution": "Some of these results are doubtful; see the notes after them.", "values": {"mean_surface_energy_J_per_m2": 0.39, "work_function_eV": [2.36, 2.72], "mean_tensile_surface_stress_averaged_over_directions_N_per_m": 0.4, "outer_atoms_move_out_from_slab_middle_A": [{"Na": -0.03}, {"Na": 0.01}]}, "structure": {"cell": {"a": 8.787, "b": 13.744, "c": 11.632}, "sites": [["Na", "4a", 0.0888, 0, 0], ["Na", "4b", 0, 0.5663, 0.25], ["Na", "8c", 0.0887, 0.3622, 0.4171], ["Na", "8c", 0.1989, 0.1988, 0.1688], ["Na", "8c", 0.2256, 0.1223, 0.4577], ["In", "8c", 0.0435, 0.2128, 0.8775], ["In", "8c", 0.1742, 0.0523, 0.724]], "relaxed_in": "r²SCAN", "starting_structure": "a calculated one from the Materials Project", "slab": {"atoms": 24, "thickness_A": 11.6, "surface_cell": {"a": 8.16, "b": 8.16, "gamma": 114.8}}}, "ground_state": {"method": "r²SCAN", "program": "dft", "energy_above_hull_meV_per_atom": 0, "magnetic_order": "none"}, "notes_on_the_results": {"notes": ["The atoms of so soft a crystal can stay where the learned potential left them, with forces under the limit, so the outer atoms' moves are unsure.", "The cut breaks 18.2 Na–In (3.27 to 3.66 Å) and 16.6 Na–Na (3.27 to 3.57 Å) bonds per nm², besides 3.3 Na–Na (4.07 Å) contacts, for the two new faces together.", "Another cut of this face gives 0.39 J/m², as the mean of its two sides.", "The remaining notes are on the crystal's structure and ground state.", "Learned potentials relaxed some other structures of this formula and put them higher, and DFT didn't calculate them, so one may still be lower."]}, "run_times": {"this_property": ["The learned potential PET-OMat, first guess at the structure, which DFT may not use (24 atoms): 11 s on 4 vCPUs (AMD EPYC).", "The learned potential PET-OMat, screening and relaxations of candidate slabs, 3 runs (at most 112 atoms): from 62 s (1 face) to 8.0 min (12 faces) on 16 vCPUs (AMD EPYC), summing to 12 min.", "r²SCAN relaxation in a fixed cell, 6 runs (cell with vacuum): from 55 s (48 atoms, 20 k-points, 4 steps) to 3.6 min (48 atoms, 20 k-points, 11 steps) on 16 vCPUs, summing to 12 min.", "r²SCAN single point, 10 runs: from 31 s (24 atoms, 294 k-points) to 2.2 min (24 atoms, 315 k-points) on 16 vCPUs, summing to 13 min.", "Together these used 9.9 vCPU-hours.", "These runs were for 6 cuts of its faces together."]}}